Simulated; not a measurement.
{"formula": "Hf4CoRh3", "space_group": "I4/mmm", "property": "magnetic ground state among collinear orders", "method": {"name": "r²SCAN", "program": "dft", "known_error": "On metals of V to Ni other than oxides and halides in our tests, it told rightly whether a magnet has a net moment or is an antiferromagnet in 82 of 96, made strong magnets' net moments 14% too large on average, and gave moments to 13 of 22 that have no magnetic order. Its competing phases and elements may have used any of our builds. Put on one zero, their energies agreed within 0.13 meV per atom in nine of ten, but about one magnetic run in fifty ended in another state."}, "notes": ["The moments are spins alone, and a site's is that within a sphere whose radius is about 0.4 of its atom's shortest bond.", "A label such as Rh2 counts that element's sites, in the structure's order.", "The values with spin–orbit coupling rest on a further run, with no atom moved and the spins started along c. All the others leave it out.", "r²SCAN puts the magnetic metals Cr, Fe and Co too low in energy beside many of their compounds, so one that has been made can seem unstable, most of all where that element is among its competing phases.", "Plain r²SCAN's moments in the antiferromagnetic metals that we tested were about right where the measured ones are large, but 1 to 2 μB too high where those are about 2 μB or less. Plain r²SCAN also gives moments, small or large, to many metals that have no magnetic order."], "caution": "Some of these results are doubtful; see the notes after them.", "structure": {"cell": {"a": 4.606, "c": 12.803}, "sites": [["Hf", "8g", 0, 0.5, 0.1236], ["Co", "2a", 0, 0, 0], ["Rh", "2b", 0, 0, 0.5], ["Rh", "4e", 0, 0, 0.2451]], "relaxed_in": "r²SCAN", "starting_structure": "a calculated one from the Alexandria database"}, "values": {"magnetic_order": "antiferromagnetic", "kind_of_order_is_decided_in_this_method": true, "net_moment_μB_per_formula_unit": 0.0, "site_moments_μB": {"Co": [1.62, -1.62], "Rh2": [0.03, -0.03]}, "with_spin_orbit": {"sizes_of_spin_moments_μB": {"Co": 1.62}}, "without_it_on_the_same_k_points": {"sizes_of_spin_moments_μB": {"Co": 1.62}}, "list_of_orders": [{"order": "spins opposed in none of the Co–Co pairs at 4.53 Å and all at 7.36 Å", "energy_meV_per_magnetic_atom": -17.7}, {"order": "spins opposed in all of the Co–Co pairs at 4.53 Å and half at 7.36 Å", "energy_meV_per_magnetic_atom": -9.5}, {"order": "the ground state's order (spins opposed in half of the Co–Co pairs at 4.53 Å and half at 7.36 Å)", "energy_meV_per_magnetic_atom": -0.1}, {"order": "parallel spins", "energy_meV_per_magnetic_atom": 0}]}, "ground_state": {"method": "r²SCAN", "program": "dft", "energy_above_hull_meV_per_atom": 55}, "notes_on_the_results": {"notes": ["By their coarse meshes of k-points, the list's energies can be several meV off.", "Spins are opposed in half of the Co–Co pairs at 4.61 Å and in all at 6.51 Å. The spins form alternating (101) layers, 4.3 Å apart.", "This is the lowest state found from five collinear starts. The list's distances and energies, per Co, are from rougher runs with fewer k-points, on the structure to which parallel spins first relaxed. With the two compared states relaxed and with the full k-points, this state lies 41 meV per Co below parallel spins. The order that is lowest in the list ends 27 meV per Co above this one. The list leaves out the state without moments, which lies at +427.", "This order ends lower than in the list, after a relaxation that strains the crystal by up to 3.5% and shifts atoms by up to 0.06 Å."]}}